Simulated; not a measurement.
{"formula": "C7H6S5", "space_group": "P-1", "property": "Bader charges", "method": {"name": "r²SCAN+rVV10, with Bader's analysis of the density", "program": "our DFT code", "known_error": "In our tests on over 100 crystals, our DFT code's and VASP's mean charges of an element differed by 0.01 e in the median, and by about 0.3 e at most, in perchlorates, where our DFT code's match a calculation with all the electrons."}, "notes": ["Sites are numbered by element in the order of the structure's list, and are given only where an element's atoms differ by 0.05 e or more.", "A Bader charge is not an oxidation state: in a salt it's usually smaller, and in an alloy it also counts how the atoms share the space.", "Our own script averages the atoms' charges, and gives any maximum of the density on a bond between two like atoms of a non-metal or metalloid to those atoms."], "caution": "The crystal's structure or ground state is in some doubt; see the notes after the results.", "structure": {"cell": {"a": 6.812, "b": 7.021, "c": 10.442, "alpha": 86.42, "beta": 83.53, "gamma": 72.87}, "sites": [["C", "2i", 0.1559, 0.4474, 0.2248], ["C", "2i", 0.2205, 0.225, 0.2337], ["C", "2i", 0.2343, 0.125, 0.348], ["C", "2i", 0.227, 0.0311, 0.5908], ["C", "2i", 0.2715, 0.1214, 0.1086], ["C", "2i", 0.2786, 0.7611, 0.7746], ["C", "2i", 0.2901, 0.8552, 0.5299], ["H", "2i", 0.0276, 0.5015, 0.1645], ["H", "2i", 0.1088, 0.5165, 0.3185], ["H", "2i", 0.1352, 0.1618, 0.0545], ["H", "2i", 0.2833, 0.5005, 0.1781], ["H", "2i", 0.3246, 0.9592, 0.119], ["H", "2i", 0.3911, 0.172, 0.0493], ["S", "2i", 0.1752, 0.2489, 0.4968], ["S", "2i", 0.2031, 0.0203, 0.7574], ["S", "2i", 0.2924, 0.6383, 0.9144], ["S", "2i", 0.3146, 0.8603, 0.3627], ["S", "2i", 0.3382, 0.6421, 0.6276]], "relaxed_in": "r²SCAN+rVV10", "starting_structure": "a measured one from the Crystallography Open Database"}, "values": {"mean_charges_e": {"C": -0.24, "H": 0.04, "S": 0.29}, "charges_of_unlike_sites_e": {"C1": -0.04, "C2": 0.09, "C3": -0.36, "C4": -0.34, "C5": -0.03, "C6": -0.66, "C7": -0.33, "S1": 0.26, "S2": 0.37, "S3": 0.18, "S4": 0.27, "S5": 0.35}, "mean_basin_volumes_Å3": {"C": 9.8, "H": 6.7, "S": 25.5}}, "ground_state": {"method": "r²SCAN+rVV10", "program": "our DFT code", "energy_above_hull_meV_per_atom": 206, "magnetic_order": "none"}, "notes_on_the_results": {"notes": ["The remaining notes are on the crystal's structure and ground state.", "Its volume ends 6% smaller than in the measured structure from which it began. The calculation leaves out thermal and zero-point expansion.", "In our tests on crystals of molecules, so narrow a gap in r²SCAN+rVV10 was typically 25 to 40% narrower than HSE06's, which may itself be too narrow."]}, "run_times": {"this_property": ["Our DFT code, r²SCAN+rVV10 single point with Bader charges (36 atoms, 90 k-points): 24 s on 16 vCPUs (AMD EPYC)."]}}